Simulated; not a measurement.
{"formula": "Sc2Hf3Al", "space_group": "Cmmm", "property": "plasma frequency and Fermi velocity", "method": {"name": "r²SCAN", "program": "The DFT code and BoltzTraP2 26.3.1", "known_error": "In our tests on 28 metals, its plasma frequencies missed the measured ones by 13% in the median and were mostly too high, most of all in the magnets Fe and FeSn, at 1.7 and 2.6 times the measured."}, "notes": ["BoltzTraP2 interpolated the bands from 650 irreducible k-points. The sums over the Fermi surface are at 300 K, without spin–orbit coupling. The plasma frequency is Drude's, unscreened. All electrons are taken to have one mean free path λ, which isn't calculated. Correlations that make electrons heavier are left out."], "structure": {"cell": {"a": 4.397, "b": 13.16, "c": 4.43}, "sites": [["Sc", "4i", 0, 0.3389, 0], ["Hf", "2c", 0.5, 0, 0.5], ["Hf", "4j", 0, 0.1652, 0.5], ["Al", "2a", 0, 0, 0]], "relaxed_in": "r²SCAN", "starting_structure": "a calculated one from the Alexandria database"}, "values": {"plasma_frequency_eV": 3.05, "rms_fermi_velocity_1e5_m_per_s": 2.71, "resistivity_times_mean_free_path_1e-16_ohm_m2": 15.6, "lowest_plasma_frequency_eV": 2.84, "highest_plasma_frequency_eV": 3.2, "resistivity_times_mean_free_path_along_best_axis_1e-16_ohm_m2": 13.9, "resistivity_times_mean_free_path_along_worst_axis_1e-16_ohm_m2": 20.2}, "ground_state": {"method": "r²SCAN", "program": "dft", "energy_above_hull_meV_per_atom": 101, "magnetic_order": "none"}, "notes_on_the_results": {"notes": ["The plasma frequency is 3.20 eV along a, 3.09 along c and 2.84 along b, with a root mean square of 3.05. On their own k-mesh, these sums have 1.04 states per eV and atom at the Fermi level.", "The resistivity times λ is 13.9 × 10⁻¹⁶ Ω m² along a, 14.2 along c and 20.2 along b, with a harmonic mean of 15.6."]}, "run_times": {"this_property": ["r²SCAN single point with band energies (6 atoms, 324 k-points, bands at 116 k-points): 15 s on 4 vCPUs (AMD EPYC).", "r²SCAN single point with band energies, 4 runs (6 atoms, 324 k-points): from 7 s (bands at 264 k-points) to 24 s (bands at 320 k-points) on 16 vCPUs, summing to 53 s.", "BoltzTraP2, band interpolation and Boltzmann transport, 3 runs (6 atoms, 6 bands): from 3 s (116 irreducible k-points) to 4 s (650 irreducible k-points) on 4 vCPUs (Intel Xeon), summing to 10 s.", "Together these used 16 vCPU-minutes."]}}